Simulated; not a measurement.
{"material": "amorphous B₇₈Si₁₃H₉ at 1.985 g/cm³", "nominal_atomic_percent": {"B": 78.0, "H": 9.0, "Si": 13.0}, "how_its_cells_were_made": "Learned potentials (NEPs) cooled 6 melts of about 107 atoms (starting temperature 2000 to 2300 K) at 4.5 to 20 K/ps, at the stated density. Of several coolings of each, the amorphous one of lowest energy was annealed by the learned potential PET-MAD. The amorphous ones were 6 from NEP89. VASP, in r²SCAN+rVV10 without spin, then relaxed each glass's atoms at 0 K. Springs hindered gas molecules from forming while it was hot. The density is an input. So fast a quench leaves far more dangling bonds than a real film has, and the composition may really crystallise or unmix.", "cell": "Number 3 of 6. One cell's values scatter about the glass's.", "atoms_in_the_cell": {"B": 84, "H": 10, "Si": 14}, "structure": {"method": "A learned potential's quench, last relaxed in r²SCAN+rVV10 by our DFT code.", "cubic_cell_side_angstrom": 10.313, "positions_angstrom": {"B": [[7.52, 7.13, 4.62], [2.36, 5.88, 0.42], [2.17, 2.87, 0.63], [1.46, 5.86, 3.27], [0.58, 3.48, 4.83], [8.11, 6.58, 0.02], [1.73, 4.13, 3.38], [8.57, 3.3, 7.26], [5.02, 9.99, 2.41], [9.23, 7.53, 4.21], [5.77, 0.09, 9.89], [4.72, 0.5, 0.95], [0.98, 2.4, 3.65], [4.84, 3.02, 2.66], [8.37, 4.17, 5.79], [6.59, 5.57, 0.04], [7.23, 6.61, 6.37], [3.23, 8.45, 6.8], [1.43, 3.07, 2.17], [5.01, 7.57, 4.44], [7.67, 4.37, 3.44], [7.6, 9.69, 3.1], [9.07, 4.67, 2.77], [8.33, 6.36, 3.06], [8.07, 8.87, 4.63], [3.4, 4.17, 0.39], [8.62, 4.57, 8.45], [7.13, 9.34, 10.17], [2.32, 9.81, 7.44], [7.68, 5.02, 7.13], [10.27, 4.73, 5.76], [8.65, 0.08, 0.48], [8.66, 0.73, 2.11], [9.56, 3.01, 5.8], [9.23, 4.17, 4.44], [2.93, 9.91, 5.71], [5.66, 1.6, 7.42], [3.67, 5.36, 1.58], [9.48, 5.75, 9.55], [6.74, 6.99, 2.69], [8.98, 7.39, 9.01], [7.31, 7.87, 9.2], [5.88, 0.05, 6.65], [6.8, 8.55, 1.94], [0.38, 4.71, 2.13], [5.01, 0.13, 8.34], [7.17, 1.06, 2.79], [4.3, 8.73, 5.47], [5.44, 9.14, 0.84], [0.42, 5.94, 6.89], [7.73, 1.67, 1.1], [3.78, 9.06, 8.31], [6.53, 8.38, 3.75], [5.87, 6.51, 9.08], [3.21, 0.4, 8.55], [5.34, 1.52, 5.67], [4.19, 1.83, 8.31], [9.35, 9.13, 3.46], [4.93, 9.17, 3.93], [6.28, 7.52, 7.65], [5.13, 8.73, 7.15], [8.43, 9.09, 1.67], [0.53, 3.52, 0.7], [2.79, 1.43, 7.15], [9.23, 6.23, 7.7], [5.95, 5.72, 7.39], [0.56, 5.33, 0.27], [1.74, 4.18, 9.9], [8.05, 7.8, 7.56], [6.46, 4.75, 8.82], [3.27, 3.7, 2.23], [5.98, 1.74, 0.46], [3.07, 5.28, 3.24], [0.19, 1.75, 5.11], [2.59, 6.59, 2.18], [3.56, 1.37, 5.48], [5.95, 4.22, 3.42], [7.33, 0.82, 9.88], [7.98, 7.3, 1.52], [8.08, 4.83, 10.07], [4.66, 0.04, 5.22], [5.49, 1.41, 2.21], [4.21, 2.53, 6.67], [0.96, 6.36, 1.6]], "H": [[9.68, 0.12, 10.19], [0.81, 0.98, 5.77], [1.77, 2.04, 7.26], [3.0, 1.83, 4.51], [9.8, 8.21, 9.31], [1.74, 4.06, 8.72], [3.0, 7.7, 2.32], [2.7, 6.74, 9.91], [2.13, 9.77, 4.83], [1.16, 9.61, 7.64]], "Si": [[3.11, 1.25, 10.28], [4.23, 4.79, 6.58], [8.8, 3.41, 0.99], [4.51, 7.87, 9.79], [6.26, 2.28, 4.02], [5.64, 5.54, 1.81], [2.33, 6.48, 6.81], [9.83, 7.61, 2.17], [7.87, 9.6, 6.55], [5.05, 3.28, 9.7], [4.65, 5.55, 4.43], [7.64, 1.48, 7.93], [0.52, 6.57, 4.9], [9.94, 0.71, 3.57]]}}, "density": {"method": "It's an input.", "g_per_cm3": 1.98}, "pressure": {"method": "The static pressure at that density, in r²SCAN+rVV10 by our DFT code.", "known_error": "It was within 1.5 GPa of VASP's in 19 films. It depends on the quench, and isn't a prediction of a deposited film's stress.", "gpa": -5.4}, "thermal_conductivity": {"method": "Calculated by the harmonic theory of Allen and Feldman, in r²SCAN+rVV10 without spin, by our plane-wave PAW DFT code. That relaxed the cell's atoms again at its volume, to 0.003 eV/Å, and found its force constants by perturbation theory, at 500 eV and the k-point (¼, ¼, ¼). They were interpolated to 4×4×4 wavevectors. The long-ranged forces of the Born charges are left out in this cell, where the filled and empty levels at that k-point, which may be a defect's, lie within 0.5 eV, and the levels there are smeared by 0.05 eV. A mode's diffusivity sums its couplings to the others by the heat flux, and we gave that sum's delta function a Gaussian's standard deviation of 1.9 meV, which is four spacings of the lower half of the modes. The modes have Bose–Einstein statistics, and the structure is frozen at every temperature. Anharmonicity, the long free paths of sound waves, any electrons' heat and a film's interfaces are left out.", "known_error": "It failed its check, and can read far too low. For 17 films of silicon nitride, silicon and carbon at room temperature, it gave a median 0.7 of the measured value, and 0.4 to 1.0 for eight in ten. It told them apart no better than one constant does. Hydrogenated silicon came out at a third of the measured value, and a bulk diamond-like carbon at under a tenth. Three carbon films read 0.8 to 1.5 at room temperature, and 0.4 to 0.9 at 100 K.", "cautions": ["Some of these results are doubtful; see the notes after them."], "at_300_k_w_per_m_k": 0.845, "along_x_y_and_z_at_300_k_w_per_m_k": [0.746, 0.848, 0.939], "by_temperature_w_per_m_k": {"100 K": 0.356, "150 K": 0.541, "200 K": 0.677, "250 K": 0.774, "300 K": 0.845, "400 K": 0.934, "500 K": 0.985, "600 K": 1.02}, "notes_on_the_results": {"cautions": ["In this cell, halving or doubling the Gaussian changes the value at 100 K by 17%."]}}, "run_times": ["r²SCAN+rVV10 relaxation, perturbation theory and Allen–Feldman sums in our DFT code (108 atoms): 408 s on 16 vCPUs (AMD EPYC)."]}